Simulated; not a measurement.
{"formula": "CsCmSe2", "space_group": "R-3m", "property": "relaxed structure and formation energy", "method": {"name": "r²SCAN+rVV10", "program": "dft", "known_error": "On compounds of Pa to Cm in our tests, with or without rVV10, it missed over 50 measured formation enthalpies by 0.07 to 0.08 eV per atom and 147 volumes by 2.2% on average."}, "notes": ["DFT took every step of the relaxation. No distortion of lower symmetry was looked for, except any that an order of spins or orbitals brings, so the crystal may be unstable against one.", "The values with spin–orbit coupling rest on a further run, with no atom moved and the spins started along c. All the others leave it out. With Pa to Cm we haven't tested the coupling's effect on the formation energy against measurement, and it can differ much between functionals and between programs.", "The hull is built from a list of measured and predicted phases of these elements, in the same method. Most of those were relaxed by a learned potential and then loosely by DFT, which in a few left the potential's cell as it was.", "In our tests the cohesive energies of Th to Cm missed by up to 1 eV per atom.", "The density takes Cm's mass number as 247.", "Nearly all the compounds of Cm from which the hull is built are copies of like elements' compounds, so a missing competing phase is likelier than usual.", "Curium has no stable isotope, so this crystal is radioactive.", "Its gap is called direct or indirect in the zone of the magnetic cell, which is twice as large as the crystal's primitive cell and folds its bands.", "The gap in r²SCAN+rVV10 is typically 20 to 30% too narrow, by our tests.", "With spin–orbit coupling a gap in r²SCAN+rVV10 is usually too narrow, so it needn't be nearer the real one than the gap without.", "r²SCAN+rVV10 can choose the wrong magnetic order, or give one to a crystal that really has none."], "caution": "Some of these results are doubtful; see the notes after them.", "structure": {"cell": {"a": 4.298, "c": 24.989}, "sites": [["Cs", "3a", 0, 0, 0], ["Cm", "3b", 0, 0, 0.5], ["Se", "6c", 0, 0, 0.2299]], "relaxed_in": "r²SCAN+rVV10", "before_relaxation": {"source": "a guess, made by putting other elements into another crystal's structure, with its cell estimated from like compounds, by learned potentials and a fit to DFT's volumes", "space_group": "R-3m", "cell": {"a": 4.337, "c": 25.039}, "sites": [["Cs", "3a", 0, 0, 0], ["Cm", "3b", 0, 0, 0.5], ["Se", "6c", 0, 0, 0.2293]]}}, "values": {"formation_energy_eV_per_atom": -1.939, "energy_above_hull_meV_per_atom": 0, "cohesive_energy_eV_per_atom": 4.52, "band_gap_eV": 2.1, "gap_is_direct": false, "least_direct_gap_eV": 2.17, "density_g_per_cm3": 6.7, "volume_Å3_per_atom": 33.31, "magnetic_order": "antiferromagnetic", "kind_of_order_is_decided_in_this_method": true, "net_moment_μB_per_formula_unit": 0.0, "formation_energy_with_spin_orbit_eV_per_atom": -1.922, "band_gap_with_spin_orbit_eV": 1.96, "dimensions_of_bonding": 3, "is_polar": false, "nearest_neighbours_Å": {"Cm–Se": 2.94, "Cs–Se": 3.58}, "neighbours": {"Cs": "6 Se at 3.58 Å", "Cm": "6 Se at 2.94 Å [CmSe₆ octahedron, angles 86 to 94°]", "Se": "3 Cm at 2.94 Å and 3 Cs at 3.58 Å"}, "lowest_mixture_of_other_formulas": [{"formula": "Cs3Cm7Se12", "space_group": "Pmn2_1", "share_of_atoms": 0.786, "formation_energy_eV_per_atom": -1.989, "structure_is_by_analogy": true}, {"formula": "Cs2Se", "space_group": "Pnma", "share_of_atoms": 0.214, "formation_energy_eV_per_atom": -1.319, "structure_is_from": "the Materials Project"}], "energy_above_that_mixture_meV_per_atom": -93}, "notes_on_the_results": {"notes": ["Through its 6 Se, Cm shares edges with 6 Cm. That count leaves out Cs.", "The formation energy is relative to bcc Cs, antiferromagnetic distorted double hcp Cm and trigonal Se.", "Another structure of this formula, one built by analogy with a form of CsGdS₂, in space group P6_3/mmc, lies 2 meV per atom below the crystal, which counts as a tie, and has nearly the same volume.", "The relaxed crystal is itself among the listed phases, one built by analogy with a form of RbSmSe₂."]}, "run_times": {"relaxation_and_ground_state": ["r²SCAN+rVV10 single point, 11 runs (spin-polarised): from 11 s (4 atoms, 50 k-points, light settings) to 33 s (16 atoms, 16 k-points, light settings) on 4 vCPUs (Intel Xeon), summing to 4.0 min.", "r²SCAN+rVV10 single point (8 atoms, 196 k-points, spin-polarised): 23 s on 16 vCPUs (Intel Xeon).", "r²SCAN+rVV10 relaxation (4 atoms, 81 k-points, spin-polarised, 5 steps): 78 s on 4 vCPUs (Intel Xeon).", "r²SCAN+rVV10 single point with band energies, 2 runs (8 atoms, 196 k-points, spin-polarised): 22 s (bands at 25 k-points) and 41 s (bands at 85 k-points) on 16 vCPUs (Intel Xeon).", "r²SCAN+rVV10 single point with band energies (8 atoms, 25 k-points, bands at 11 k-points, spin-polarised): 54 s on 4 vCPUs (Intel Xeon).", "r²SCAN+rVV10+SOC single point with band energies, 2 runs (8 atoms, 25 k-points): 46 s (bands at 11 k-points) and 7.1 min (with a search for the band edges over many further k-points) on 16 vCPUs (Intel Xeon).", "Together these used 2.9 vCPU-hours."]}}